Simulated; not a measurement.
{"formula": "SrAu3Ga4", "space_group": "P4/mmm", "property": "surface energy and work function", "of": {"face": "(0 0 1)", "terminations": ["Sr, with Au at 1.39 Å beneath it as cut", "Au, with 2 Ga at 1.43 Å, Au at 2.89 Å and 2 Ga at 4.36 Å beneath it as cut"]}, "method": {"name": "r²SCAN on a slab", "program": "dft", "known_error": "In our r²SCAN tests, work functions were 0.2 eV too low on average and up to 0.7 (37 faces of 16 crystals), and five elements' mean surface energies within 21% of measurement; compounds' are untested."}, "notes": ["The surface stress is rough: in our test on one face of a metal, it went from 0.8 to 1.9 N/m with the mesh and the thickness.", "The cut breaks 20.7 Sr–Au (3.40 Å), 20.7 Sr–Ga (3.57 Å) and 5.2 Au–Au (2.78 Å) bonds per nm², for the two new faces together.", "The slab's two sides differ, so its energy and stress are their means, and any pair of numbers is in the order of the terminations.", "The slab is bare and stoichiometric. A learned potential (PET-OMat) chose its cut and starting positions, from which r²SCAN relaxed it, with its middle held. A reconstruction may have been missed, and no other thickness was tried.", "The values leave out spin–orbit coupling."], "structure": {"cell": {"a": 4.391, "c": 8.569}, "sites": [["Sr", "1a", 0, 0, 0], ["Au", "1b", 0, 0, 0.5], ["Au", "2h", 0.5, 0.5, 0.1623], ["Ga", "4i", 0, 0.5, 0.3289]], "relaxed_in": "r²SCAN", "starting_structure": "a calculated one from the Materials Project", "slab": {"atoms": 16, "thickness_A": 17.1, "surface_cell": {"a": 4.39, "b": 4.39, "gamma": 90.0}}}, "values": {"mean_surface_energy_J_per_m2": 1.03, "work_function_eV": [2.42, 4.41], "mean_tensile_surface_stress_averaged_over_directions_N_per_m": -0.3, "outer_atoms_move_out_from_slab_middle_A": [{"Sr": -0.27}, {"Au": -0.18}]}, "ground_state": {"method": "r²SCAN", "program": "dft", "energy_above_hull_meV_per_atom": 2, "magnetic_order": "none"}, "notes_on_the_results": {"notes": ["Another cut of this face gives 1.02 J/m²."]}, "run_times": {"this_property": ["The learned potential PET-OMat, first guess at the structure, which DFT may not use (8 atoms): 8 s on 4 vCPUs (Intel Xeon).", "The learned potential PET-OMat, screening and relaxations of candidate slabs, 3 runs (at most 112 atoms): from 30 s (1 face) to 4.2 min (12 faces) on 16 vCPUs, summing to 5.2 min.", "r²SCAN relaxation in a fixed cell (32 atoms, 27 k-points, cell with vacuum, 4 steps): 3.1 min on 4 vCPUs (Intel Xeon 6975P-C).", "r²SCAN relaxation in a fixed cell, 3 runs (cell with vacuum): from 20 s (16 atoms, 81 k-points, 4 steps) to 39 s (24 atoms, 45 k-points, 5 steps) on 16 vCPUs (AMD EPYC), summing to 88 s.", "r²SCAN single point, 4 runs: from 35 s (8 atoms, 1,352 k-points) to 2.5 min (32 atoms, 65 k-points, cell with vacuum) on 4 vCPUs, summing to 5.3 min.", "r²SCAN single point, 4 runs: from 12 s (16 atoms, 648 k-points) to 42 s (24 atoms, 91 k-points, cell with vacuum) on 16 vCPUs (AMD EPYC), summing to 1.7 min.", "Together these used 2.8 vCPU-hours.", "These runs were for 4 cuts of its faces together."]}}